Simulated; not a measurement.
{"formula": "Ca4H5Si3B5O20", "space_group": "P1", "property": "spin–orbit splittings at the band edges", "method": {"name": "r²SCAN with spin–orbit coupling", "program": "dft", "known_error": "In our tests on 11 semiconductors with no atom heavier than tellurium, r²SCAN's split-off energies were typically 5% under the measured ones (in Carrier and Wei, arXiv:cond-mat/0403409), while its gaps are usually too narrow, and its spin splittings have had only one test against measurement (Sakano et al., arXiv:1205.3005)."}, "notes": ["The bands, and so the gap, were made self-consistent with spin–orbit coupling, with no atom moved.", "Coordinates of k are in the reciprocal axes of the conventional cell.", "The remaining notes are on the crystal's structure and ground state.", "The gap in r²SCAN is typically 20 to 30% too narrow, by our tests."], "structure": {"cell": {"a": 4.787, "b": 7.574, "c": 9.522, "alpha": 89.66, "beta": 89.44, "gamma": 89.46}, "sites": [["Ca", "1a", 0, 0, 0], ["Ca", "1a", 0.0029, 0.2889, 0.503], ["Ca", "1a", 0.9787, 0.7771, 0.3305], ["Ca", "1a", 0.9859, 0.499, 0.8351], ["H", "1a", 0.1876, 0.4575, 0.2306], ["H", "1a", 0.1825, 0.8488, 0.7459], ["H", "1a", 0.4427, 0.8641, 0.1576], ["H", "1a", 0.7981, 0.9232, 0.5889], ["H", "1a", 0.7975, 0.3715, 0.0877], ["Si", "1a", 0.4623, 0.6272, 0.5819], ["Si", "1a", 0.5201, 0.1347, 0.2543], ["Si", "1a", 0.5212, 0.1577, 0.7554], ["B", "1a", 0.4164, 0.9812, 0.5101], ["B", "1a", 0.4211, 0.3115, 0.0112], ["B", "1a", 0.4851, 0.6379, 0.0754], ["B", "1a", 0.5548, 0.7936, 0.8351], ["B", "1a", 0.5621, 0.4896, 0.3172], ["O", "1a", 0.2368, 0.488, 0.6285], ["O", "1a", 0.2423, 0.7994, 0.835], ["O", "1a", 0.2512, 0.487, 0.3244], ["O", "1a", 0.2928, 0.7844, 0.1273], ["O", "1a", 0.2953, 0.8053, 0.523], ["O", "1a", 0.3088, 0.0595, 0.3785], ["O", "1a", 0.3114, 0.2362, 0.8797], ["O", "1a", 0.3131, 0.1949, 0.1264], ["O", "1a", 0.3131, 0.4902, 0.0294], ["O", "1a", 0.3183, 0.0904, 0.6281], ["O", "1a", 0.6629, 0.7097, 0.9612], ["O", "1a", 0.6675, 0.5868, 0.1956], ["O", "1a", 0.6624, 0.6946, 0.7098], ["O", "1a", 0.6698, 0.567, 0.4497], ["O", "1a", 0.6653, 0.9767, 0.8242], ["O", "1a", 0.6792, 0.3067, 0.3151], ["O", "1a", 0.7281, 0.9747, 0.5025], ["O", "1a", 0.7329, 0.3044, 0.0076], ["O", "1a", 0.7335, 0.9846, 0.2028], ["O", "1a", 0.7566, 0.2891, 0.7061]], "relaxed_in": "r²SCAN", "starting_structure": "a calculated one from the Materials Project"}, "values": {"r²SCAN_gap_without_the_coupling_eV": 6.3, "r²SCAN_gap_with_the_coupling_eV": 6.3, "valence_top_at": "near k = (0.47, 0.01, −0.43)", "conduction_bottom_at": "Γ", "valence_spin_splitting_meV": 0, "valence_spin_splitting_coefficient_α_eV_Å": "under 0.05", "conduction_spin_splitting_meV": 0, "conduction_spin_splitting_coefficient_α_eV_Å": "under 0.05"}, "ground_state": {"method": "r²SCAN", "program": "dft", "energy_above_hull_meV_per_atom": 2, "magnetic_order": "none"}, "notes_on_the_results": {"notes": ["Without the coupling, neither edge is a threefold level that lies clear of the other bands, so no split-off energy is given.", "Spins at the valence edge: the band's two branches lie within 1 meV of each other. Near the zone-boundary point k = (0.5, 0, 0.5) they have no splitting that is linear in k, or one with a coefficient under 0.05 eV Å.", "Spins at the conduction edge: the band's two branches lie within 1 meV of each other. Near Γ they have no splitting that is linear in k, or one with a coefficient under 0.05 eV Å."]}, "run_times": {"this_property": ["r²SCAN+SOC single point with band energies (37 atoms, 32 k-points, with a search for the band edges over many further k-points): 3.9 min on 16 vCPUs (Intel Xeon)."]}}